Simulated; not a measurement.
{"step": "cyclo[CH(SiI2)CHCHCHCH]* → cyclo[CH(SiI)CHCHCHCH]* + I*", "face": "CoSi₂(111)", "about": "Part of a network of reactions for the thermal atomic layer deposition of CoSi2 on itself. The slab was cut from the crystal at rev-vdW-DF2's lattice (a = 5.349 Å), and is 10.7 Å thick, with its lowest 50% of atoms held and Si outermost. In rev-vdW-DF2 it had the lowest surface energy of 18 endings of 9 low-index faces that aren't polar, each in its smallest cell, at chemical potentials midway between those of the film's equilibria with its two neighbouring solids. In rev-vdW-DF2's tests of this slab with Cl, CO and an adatom, a finer k-mesh than the energies' moved an energy of adsorption by up to 0.02 eV (1.6%), a wider cell (where the site was the same) by 0.01 eV (1.2%), and more held layers by 0.09 eV (7.5%), where the percentages are of those energies' mean size.", "method": "Plane-wave PAW DFT in our DFT code. rev-vdW-DF2 made the structures and vibrations, from starts that learned potentials proposed, and r²SCAN+rVV10, optB88-vdW and RPBE are single points on those structures. optB88-vdW is close kin to rev-vdW-DF2, so their agreement shows little, and RPBE has no dispersion, so it binds large fragments too weakly. A star marks what is adsorbed. Each fragment is alone in its cell on a clean face, where a film that grows is crowded and rough. Energies are electronic, with no zero-point energy unless they say so. The slab is Co36Si72, with its lowest 54 atoms held, in a cell of 1.12 nm² by 27.5 Å, with a dipole correction. Its k-mesh is 2×2 shifted for structures and 3×3 shifted for energies, which are extrapolated from a Gaussian smearing of 0.2 eV. Each energy had a search for lower electronic states. rev-vdW-DF2's also tested for a magnet, and the other methods have spin only where it found one. Wavenumbers are with the slab held still, so by the reduced mass the stretch of a bond to one of its atoms is too low, by up to about half where that atom is much the lighter. Reactants and products are each at their lowest found, and apart, from runs that aren't among those timed here. Atoms count as bonded within 1.22 times the sum of their covalent radii plus 0.1 Å, and hollows of different stacking aren't told apart.", "search": "The learned potential PET-MAD began 18 scans and 40 guesses with the bonds half made, and refined the lowest, which it also tried at 24 other places. Another learned potential climbed from 32 copies of the lowest tops. DFT tried 3 of the lowest paths, and a lower one may exist. Moves between sites and conformers are taken to be faster than the step. One calculator jumped between all these structures, which is the likely cause of any warning on its trajectory's energy.", "known_errors": ["Against 15 barriers of small molecules on Ru, Rh, Ir and NiAl, derived from measurements (three are those of functionals that match molecular beams, one of them RPBE), the mean absolute error was 0.41 eV (46% of the mean size) in rev-vdW-DF2, 0.50 (55%) in r²SCAN+rVV10, 0.35 (39%) in optB88-vdW and 0.16 (18%) in RPBE. On average rev-vdW-DF2 put the 7 from the gas 0.56 eV (77%) too low, the 5 splittings on the surface 0.29 eV (31%) too low and the 3 recombinations 0.28 eV (22%) too high. In rev-vdW-DF2, 29 differences between them of over 0.2 eV (0.87 on average) were 58% off, and 86% had the right sign. So rev-vdW-DF2 missed our pass mark (0.2 eV and 25%, with differences under 50% off and 85% right in sign). RPBE met it. Trends between faces are barely tested. No measured case had a halogen, a precursor or a large ligand, or was on Mo or a silicide.", "A random 162 steps were searched again on PET-MAD alone, about three times as hard and from another seed. In rev-vdW-DF2 its top was over 0.1 eV lower (about 14% of a typical barrier) in 24, and that much higher in 11. Only 10 of the lower ones were converged saddles that lead to the products, and those were at most 0.5 eV lower.", "As a test of the program alone, VASP made r²SCAN+rVV10 single points on the same structures for 1099 steps of smaller fragments without spin. Its barriers differed from our DFT code's by a mean 0.004 eV (0.6% of their mean size), and by at most 0.03."], "outcome": "The top is a saddle that was converged on DFT's forces, with a negative curvature along its mode. DFT relaxations from its two sides gave the structures before and after it. Those could stop at 0.05 eV/Å, so either may be a shelf and no true minimum.", "top_above_the_reactants_eV": {"rev-vdW-DF2": 0.06, "r²SCAN+rVV10": 0.09, "optB88-vdW": 0.06, "RPBE": -0.04, "range": "0.13 eV, of values near zero (0.03 eV without RPBE)"}, "reaction_energy_eV": {"rev-vdW-DF2": -0.38, "r²SCAN+rVV10": -0.39, "optB88-vdW": -0.36, "RPBE": -0.51, "range": "0.15 eV, 37% of their mean size (0.03 eV without RPBE)", "signs": "agree"}, "rates": {"about": "By transition-state theory, at kT/h over the highest in free energy of the top and the two sides, with no tunnelling, diffusion or count of equivalent paths. Where two fragments meet, a constant is per site, and is to be multiplied by both coverages. The adsorbate's atoms vibrate harmonically on a rigid slab, with imaginary modes and those under 50 cm⁻¹ raised to that, which understates the entropy of what is loosely bound.", "°C": [200, 300, 400], "forward": {"rev-vdW-DF2_zero_point_change_to_the_top_eV": -0.02, "rev-vdW-DF2_prefactor_over_the_top_at_300_°C_per_s": "5.7e+12", "log10_rate_constant_per_s": {"rev-vdW-DF2": [12.3, 12.4, 12.5], "r²SCAN+rVV10": [12.0, 12.2, 12.3], "optB88-vdW": [12.3, 12.4, 12.5], "RPBE": [13.0, 13.1, 13.1], "range": [1.0, 0.9, 0.8], "range_without_RPBE": [0.3, 0.2, 0.2]}}, "backward": {"rev-vdW-DF2_zero_point_change_to_the_top_eV": -0.02, "rev-vdW-DF2_prefactor_over_the_top_at_300_°C_per_s": "2.4e+12", "log10_rate_constant_per_s": {"rev-vdW-DF2": [7.8, 8.6, 9.2], "r²SCAN+rVV10": [7.4, 8.3, 8.9], "optB88-vdW": [8.1, 8.9, 9.4], "RPBE": [7.1, 8.1, 8.9], "range": [1.0, 0.8, 0.5], "range_without_RPBE": [0.7, 0.6, 0.5]}}}, "in_rev-vdW-DF2": {"apart": {"cyclo[CH(SiI2)CHCHCHCH]*": "Si to 1 Si; C to 1 Si (×2); C to 1 Co (×2)", "I*": "I to 1 Co and 1 Si", "cyclo[CH(SiI)CHCHCHCH]*": "Si to 1 Co and 2 Si; C to 1 Si (×2)"}, "along_the_path": {"before": {"eV_against_the_top_on_the_structures_mesh": -0.01, "parting_I1–Si2_Å": 2.66, "bonded": "I to 1 Si; Si to 1 Co and 3 Si; C to 1 Si (×2)"}, "top": {"eV_against_the_top_on_the_structures_mesh": 0.0, "parting_I1–Si2_Å": 2.74, "bonded": "I to 1 Si; Si to 1 Co and 3 Si; C to 1 Si (×2)"}, "after": {"eV_against_the_top_on_the_structures_mesh": -0.42, "parting_I1–Si2_Å": 3.95, "bonded": "I to 1 Co and 1 Si; Si to 1 Co and 1 Si; C to 1 Si (×2)"}}, "at_the_top": {"bonds_to_the_slab_Å": {"I1–Si(s)": [2.91], "Si2–Co(s)": [2.23], "Si2–Si(s)": [2.8, 2.83, 2.93], "C6–Si(s)": [1.98], "C8–Si(s)": [2.01]}, "own_bonds_Å": {"I1–Si2": 2.74, "Si2–I3": 2.54, "Si2–C4": 1.95, "C4–C6": 1.56, "C6–C8": 1.6, "C8–C10": 1.49, "C4–C12": 1.49, "C10–C12": 1.34}, "bader_charge_e": -1.06, "bader_charges_e": {"I1": -0.34, "Si2": 1.28, "I3": -0.44, "C4": -0.58, "C6": -0.56, "C8": -0.52, "C10": -0.04, "C12": -0.04}, "work_function_eV": {"clean": 5.15, "with_it": 4.68}, "d_band_centre_of_the_bonded_atoms_when_clean_eV": -1.26, "largest_move_of_a_slab_atom_Å": 0.21, "wavenumbers_cm-1": "10 25 42 61 71 91 126 138 178 213 245 266 331 381 456 604 641 708 730 750 813 896 911 973 988 1024 1051 1078 1095 1142 1201 1210 1308 1571 2897 2929 2943 3084 3115", "structure_Å": "I1 0.00 0.00 2.59; Si2 1.28 2.27 1.75; I3 -0.23 3.83 3.07; C4 2.95 2.18 2.74; H5 2.82 1.37 3.47; C6 4.12 1.88 1.75; H7 4.76 1.08 2.15; C8 4.99 3.22 1.71; H9 6.06 2.98 1.91; C10 4.40 4.04 2.80; H11 4.83 5.01 3.09; C12 3.32 3.49 3.36; H13 2.75 3.92 4.19; Si(s) -0.54 1.12 -0.04; Co(s) 1.38 2.23 -0.48; Si(s) 3.38 1.15 0.06; Si(s) 1.41 4.48 -0.02; Si(s) 5.15 4.34 0.05"}}, "notes": ["In RPBE the top lies below the reactants or the products, so the barrier is only the rise to the higher of those."], "doubts": ["Some of these results are doubtful; see the notes after them."], "notes_on_the_results": {"doubts": ["On a rigid slab the saddle has no imaginary mode, so its lowest one is left out of the rates."]}, "run_times": ["a search for a fragment's poses with the learned potential PET-MAD (121 atoms): 1,125 s on 16 vCPUs (AMD EPYC).", "a search for a step's saddles with the learned potential PET-MAD (121 atoms): 1,704 s on 16 vCPUs (AMD EPYC).", "rev-vdW-DF2 search for a saddle and its ends in our DFT code, with the learned potential PET-MAD choosing the steps, 2 runs (121 atoms): 343 to 1,921 s each on 16 vCPUs (AMD EPYC).", "rev-vdW-DF2 relaxation of a slab in our DFT code (108 atoms): 32 s on 16 vCPUs (AMD EPYC).", "rev-vdW-DF2 single point on a slab in our DFT code, with a search for lower electronic states, 3 runs (108 to 121 atoms): 19 to 357 s each on 16 vCPUs (AMD EPYC).", "r²SCAN+rVV10 single point on a slab in our DFT code, with a search for lower electronic states, 2 runs (108 to 121 atoms): 115 to 288 s each on 16 vCPUs (AMD EPYC).", "optB88-vdW single point on a slab in our DFT code, with a search for lower electronic states, 2 runs (108 to 121 atoms): 45 to 79 s each on 16 vCPUs (AMD EPYC).", "RPBE single point on a slab in our DFT code, with a search for lower electronic states, 2 runs (108 to 121 atoms): 34 to 39 s each on 16 vCPUs (AMD EPYC).", "searches for saddles and their ends with a learned potential, and not DFT (121 atoms): 28 s on one shared H100.", "rev-vdW-DF2 force constants of an adsorbate by finite differences in our DFT code, 3 runs (121 atoms): 529 to 730 s each on 16 vCPUs (AMD EPYC)."]}